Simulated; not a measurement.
{"formula": "YCu3V4O12", "space_group": "C2/m", "property": "orbital make-up of the electronic states", "method": {"name": "r²SCAN+U (U = 1 eV on V), with Löwdin's projections of the states", "program": "our DFT code", "known_error": "In our tests on eleven compounds of Cr to Ni, VASP's U, which acts on other orbitals than our DFT code's, gave the d states 1 to 9 points more of the valence edge, in one made the lowest empty state another band's, and moved the d states' centre up by up to 0.4 eV and the anion's p down by up to 0.6 in the five where those were compared, while another choice of orbitals often changes a share by 10 to 60% of itself."}, "notes": ["Our DFT code projects the states on free atoms' orbitals, made orthogonal by Löwdin's method, and our own script averages over energy, so counts and shares are approximate.", "A shell's centre is the mean energy of the middle 80% of its filled states, over all its element's atoms, and its marks are the means around their 10% and 90% points. Its count includes its share of the bonds, so a formally empty shell has one too.", "What a shell has below the lowest energy that is counted, as in the 2s bands of N, O and F, is left out, so its count can be short.", "Energies are from the Fermi level, and states are counted down to −12 eV. A shell may have gaps between its marks, so its centre is a mean and needn't be a level. Weight in a distant band can pull a mark far out, and the centre too.", "The U lowers the filled states of the shell that it acts on and raises the empty ones, so these figures depend on its size.", "Densities of states are of both spins, and are converged to about 5%, except beside narrow peaks and in dips. Those at the Fermi level are averaged over about 0.1 eV, so beside a steep edge they take in its tail.", "The rest of the states lies in shells that aren't named, such as most elements' outer s, or in no orbital, as between the atoms. Most metals' empty p shells aren't projected on, so their neighbours' counts and shares take in part of that weight.", "The d shell of Y is wide enough to take in part of the neighbours' states, so its weight in the filled states and at the Fermi level can be too high.", "The remaining notes are on the crystal's structure and ground state.", "The crystal's structure is within 0.1 Å of space group Im-3.", "r²SCAN binds monovalent Cu in oxides too weakly against divalent Cu and the metal, by about 0.1 eV for each Cu atom in our test against measurement. So it makes Cu₂O unstable against CuO and Cu, though the real one is stable.", "r²SCAN+U can choose the wrong magnetic order, or give one to a crystal that really has none.", "With a U, an order of the d orbitals can distort a crystal far more than it really does."], "caution": "The crystal's structure or ground state is in some doubt; see the notes after the results.", "values": {"filled_shells": {"Y 4d": {"electrons_per_atom": 1.1, "centre_eV": -4.77, "lower_mark_eV": -6.9, "upper_mark_eV": -2.0}, "Cu 3d": {"electrons_per_atom": 9.3, "centre_eV": -2.51, "lower_mark_eV": -5.3, "upper_mark_eV": -1.4}, "V 3d": {"electrons_per_atom": 3.0, "centre_eV": -3.83, "lower_mark_eV": -6.7, "upper_mark_eV": -0.4}, "O 2p": {"electrons_per_atom": 5.0, "centre_eV": -4.64, "lower_mark_eV": -6.7, "upper_mark_eV": -2.2}}, "states_at_the_fermi_level_per_eV_per_atom": 0.12, "mean_states_per_eV_per_atom_in_ranges_from_the_fermi_level": {"−1.5 to 0 eV": 0.36, "−0.3 to 0 eV": 0.14, "0 to 0.3 eV": 0.11, "0 to 1.5 eV": 0.33}, "shares_at_the_fermi_level_percent": {"V 3d": 63, "Cu 3d": 18, "O 2p": 17, "the rest": 2}, "states_at_the_fermi_level_per_eV_per_atom_of_its_element": {"Y 4d": 0.005, "Cu 3d": 0.14, "V 3d": 0.37, "O 2p": 0.033}}, "structure": {"cell": {"a": 10.331, "b": 7.304, "c": 7.287, "beta": 134.69}, "sites": [["Y", "2a", 0, 0, 0], ["Cu", "2b", 0, 0.5, 0], ["Cu", "2c", 0, 0, 0.5], ["Cu", "2d", 0, 0.5, 0.5], ["V", "4e", 0.25, 0.25, 0], ["V", "4f", 0.25, 0.25, 0.5], ["O", "4i", 0.298, 0, 0.4789], ["O", "4i", 0.2995, 0, 0.1247], ["O", "8j", 0.0021, 0.1777, 0.2999], ["O", "8j", 0.178, 0.2964, 0.1725]], "relaxed_in": "r²SCAN+U (U = 1 eV on V)", "starting_structure": "a calculated one from the Materials Cloud three-dimensional crystals database, as copied in the data set Massive Atomic Diversity"}, "ground_state": {"method": "r²SCAN+U", "program": "our DFT code", "energy_above_hull_meV_per_atom": 41, "magnetic_order": "ferrimagnetic"}, "notes_on_the_results": {"notes": ["Within 1.5 eV of the Fermi level the density of states, per eV and atom and averaged over about 0.1 eV, is highest (0.65) at −1.35 eV. It stays above half of that from −1.48 to −1.18 eV. Within 1.5 eV of the Fermi level it is lowest (0.098) at +0.15 eV.", "The remaining notes are on the crystal's structure and ground state.", "The crystal's relaxation began in space group Im-3 with 20 atoms in the primitive cell, and didn't keep that symmetry.", "The electrons with a U may settle in several states, and this is the lowest that a search found in this cell.", "The crystal comes out as a metal with its U, which suits insulators: a U favours moments, and an order of charges or orbitals that would open a gap can be missed."]}, "run_times": {"this_property": ["Our DFT code, r²SCAN+U single point with density of states (20 atoms, 7×7×7 k-mesh, 13×13×13 k-mesh for the density of states, spin-polarised): 2.6 min on 16 vCPUs (AMD EPYC)."]}}